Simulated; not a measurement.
{"property": "capture of carriers at a defect's level", "host": "bixbyite In₂O₃", "formula": "In2O3", "space_group": "Ia-3", "defect": "N on a site of O next to Zr on a site of In", "symbol": "N_O–Zr_In", "level": "(+1/0)", "lies_on": "site 2 of In's 2 kinds (6 O at a mean 2.19 Å in the crystal)", "series": ["Capture at the levels of N_O–Zr_In in bixbyite In₂O₃", "Capture at the (+1/0) level of N_O in bixbyite In₂O₃, alone and with a neighbouring defect", "Capture at the (+1/0) level of Zr_In in bixbyite In₂O₃, alone and with a neighbouring defect"], "method": "Every value is calculated by DFT, and not measured, in our plane-wave PAW DFT code. Each is under its method's name: the screened hybrid HSE06; DD-r²SCAN, which is r²SCAN with a share of 1/ε∞ = 0.232 of unscreened exact exchange; the middle-range hybrid HISS; or plain r²SCAN, whose gap is too narrow. The cell has 160 sites, on r²SCAN's lattice, with one mean-value k-point and smooth cutoffs centred on 510 eV (HSE06 and HISS) and 540 eV (DD-r²SCAN and r²SCAN). Each charge's start came from a search of many sites, shapes and spins in r²SCAN and HSE06, on an earlier build. HSE06 relaxed those starts. To find two states that a downhill path joins, one charge's structure is then given the other charge and relaxed. Each method relaxed both states at those spins, and followed each along the line through the minima, with closed shells kept unpolarised. Lower electronic states were searched for at both minima's structures, and not at the other points. The points take a looser SCF tolerance than the default, which moved a test's energy by under 0.2 meV. Where the carrier leaves its orbital on the defect, the difference of the two curves is extended as a straight line. Levels have Kumagai and Oba's correction (Phys. Rev. B 89, 195205), and count from that method's own band edges. The ions beyond the cell are added, as a second vibration that a point charge displaces, to the relaxation energies, Huang–Rhys factors, light, barriers and cross-sections. Cross-sections follow Alkauskas, Yan and Van de Walle (Phys. Rev. B 90, 075202), on each method's anharmonic curves. All take HSE06's electron–phonon coupling with the bands within 26 meV of the edge, uncorrected for the cell's charge, and a point charge's Sommerfeld factor at HSE06's harmonic mean mass. That analysis is by our own code. There is no spin–orbit coupling, dispersion term, vibrational entropy or narrowing of the gap by vibrations.", "lab_check": {"result": "This kind missed most of the marks that were set before it was compared with measurements. Only its levels passed. The figures are HSE06's, mostly for Si, Ge and GaN, and no gate oxide or silicon nitride was checked.", "levels": "Passed in HSE06 and DD-r²SCAN, and missed in the other two. 55 of 57 were found, and missed by 0.13 eV on average (10% of the gap), and by up to 0.67. DD-r²SCAN's missed by 0.13, HISS's by 0.18 and r²SCAN's by 0.28. Differences within a host missed by 0.14 eV, which is 90% of their mean size, though those over 0.2 eV had the right sign in 93% of pairs. The only three in oxides (Ga₂O₃ and ZnO) were all about 0.4 eV too shallow (34 to 71% of their depth). HSE06's gaps of GaN and AlN are 8% too narrow, and the other hybrids' 5 to 16% too wide. Oxides' gaps may be further off.", "relaxation_energies": "Missed. 20 were too large by 0.17 eV on average (53% of the measured mean), as an offset and not a factor, and the other hybrids' were larger still. In GaN about 0.07 eV of that comes from how the measured ones are defined. Changes within a host were good to 28%, and those over 0.1 eV had the right sign in 96% of pairs. Ten phonon energies were 37% too low, largely as they leave out the ions beyond the cell.", "light": "Missed. All 16 energies were too low, by 0.45 eV on average (17%; DD-r²SCAN's missed by 12% and HISS's by 11%) and by up to 1.3 in ZnO, though changes over 0.2 eV within a host all had the right sign. Ten widths in GaN were within 11% on average, but their order was unreliable.", "cross_sections": "Missed badly. 30 of 44 got a value. The 16 that release under three times their relaxation energy were off by a median factor of 10, and by up to 10⁵. The other 14 were off by a median factor of about 6,000, and by up to 10¹⁰ or more, nearly all too low, as were all 7 at attractive centres.", "barriers": "Missed. The cross-sections' own had a value for only 11, which missed by 0.02 eV on average, or as much as their size. Of the 16 classical barriers on the curves, 8 were under 0.1 eV, and the rest were 0.12 to 2.3 eV. So a high barrier or a small cross-section here doesn't show that the real capture is slow."}, "known_error": "A random sample, of 69 levels of 25 defects, was repeated in HSE06 in a cell about twice as large, at one k-point. In gaps over 2 eV the levels moved by 0.3% of the gap on average, the relaxation energies by 1.5% of their mean and the barriers by 5% of theirs. In narrower gaps those were 1.3%, 7% and 27%, the last mostly in a few cases. Cross-sections typically moved under twofold, but at worst by over 10⁵ (in Ge). By the later, fuller set of those repeats, about one in nine distances between the minima, and one in seven Huang–Rhys factors, moved by 10% or more. Searching 26 crossings in all coordinates changed their barriers by about 20% of their mean, and lowered 5 by over 0.1 eV. In a small cell, VASP's HSE06 repeated 172 sums of the two relaxation energies to 0.3% of their mean in the wider gaps, and to 0.5% in the narrower. In one more it ended in another electronic state, and was 55% higher. A barrier that rests on an extended curve is rough. Searching 61 defects again, with three times the random moves, found a lower state at 7 of their 183 stable charges (4%).", "definitions": "Q is the mass-weighted distance along the straight line from the higher charge's minimum (x = 0) to the lower's (x = 1). A charge's relaxation energy is its energy at the other's structure above its own minimum. Its phonon energy is from the cell's curvature along Q about that minimum, and its Huang–Rhys factor counts the phonons in its relaxation. A barrier on the curves is the least classical energy at which the two states meet, with the carrier at its band's edge. Tunnelling or a crossing off the line can make a real activation energy far lower, and a repulsive centre's field adds to it. Marcus's is (released − λ)²/4λ, for the mean relaxation energy λ, where the two are within twofold. A capture is inverted if it releases more than the final charge's relaxation energy. Light's energies are vertical ones, between the level and that band's edge. They're given where they lie in the gap and both charges keep the carrier on the defect, and don't show that it glows. A width is at half height, for a Gaussian. It takes one vibration along the line for all those in the cell, and so is narrower than they would give wherever soft and stiff ones both take part. A cross-section is for direct capture by many phonons alone, into one final structure, and is the coefficient over √(3kT/m), with the density-of-states mass. It leaves out capture through excited or hydrogen-like states, other vibrations, Auger capture and light, so a real one can be far larger. The carrier is taken to be in its band, though many oxides trap holes by themselves. A host's atom between the sites, with an empty site beside it, has sometimes just swung aside by about 1 Å, with its bonds whole. A small v is a vacancy.", "notes_with_values_in_HSE06_unless_they_name_another_method": ["In this host HSE06 traps a hole with no defect, about 0.12 eV from its band's edge. So a defect binds one only by as much as its level is deeper than that.", "Some of these results are doubtful; see the notes after them."], "band_gap_eV": {"HSE06": 2.6, "DD-r²SCAN": 3.52, "HISS": 3.55, "r²SCAN": 1.67}, "level_above_valence_band_eV": {"HSE06": 1.43, "DD-r²SCAN": 2.02, "HISS": 2.03, "r²SCAN": 0.78}, "distance_between_the_minima_u½Å": {"HSE06": 2.6, "DD-r²SCAN": 2.68, "HISS": 2.82, "r²SCAN": 2.35}, "longest_move_of_an_atom_Å": {"HSE06": 0.17, "DD-r²SCAN": 0.19, "HISS": 0.21, "r²SCAN": 0.14}, "part_of_each_relaxation_energy_from_ions_beyond_the_cell_eV": 0.22, "states": [{"charge": 1, "net_spin_μB": 1, "structure_in_HSE06": "One N lies on a 4-fold site of O, with 3 In at 2.16 to 2.49 Å, 1 Zr at 2.17 Å and 2 O at 2.74 to 2.78 Å. One Zr lies on a 6-fold site of In, with 5 O at 2.05 to 2.20 Å and 1 N at 2.17 Å. Those two atoms are 2.17 Å apart.", "relaxation_energy_eV": {"HSE06": 0.94, "DD-r²SCAN": 1.04, "HISS": 1.15, "r²SCAN": 0.74}, "phonon_energy_meV": {"HSE06": 30, "DD-r²SCAN": 30, "HISS": 31, "r²SCAN": 29}, "Huang_Rhys_factor": {"HSE06": 27.0, "DD-r²SCAN": 30.0, "HISS": 33.0, "r²SCAN": 21.0}}, {"charge": 0, "net_spin_μB": 0, "structure_in_HSE06": "One N lies on a 4-fold site of O, with 1 Zr at 2.07 Å and 3 In at 2.13 to 2.20 Å. One Zr lies on a 6-fold site of In, with 1 N at 2.07 Å and 5 O at 2.09 to 2.23 Å. Those two atoms are 2.07 Å apart.", "relaxation_energy_eV": {"HSE06": 1.1, "DD-r²SCAN": 1.19, "HISS": 1.29, "r²SCAN": 0.92}, "phonon_energy_meV": {"HSE06": 36, "DD-r²SCAN": 36, "HISS": 37, "r²SCAN": 35}, "Huang_Rhys_factor": {"HSE06": 28.0, "DD-r²SCAN": 30.0, "HISS": 32.0, "r²SCAN": 23.0}}], "electron_capture": {"reaction": "N_O–Zr_In(+1) + e⁻ → N_O–Zr_In(0)", "centre": "attractive", "energy_released_eV": {"HSE06": 1.17, "DD-r²SCAN": 1.5, "HISS": 1.52, "r²SCAN": 0.89}, "barrier_on_the_curves_eV": {"HSE06": 0.0, "DD-r²SCAN": 0.02, "HISS": 0.01, "r²SCAN": 0.0}, "Marcus's_barrier_eV": {"HSE06": 0.01, "DD-r²SCAN": 0.03, "HISS": 0.02, "r²SCAN": 0.0}, "emitted_light_eV": {"HSE06": 0.08, "DD-r²SCAN": 0.32, "HISS": 0.23}, "absorbed_light_that_frees_the_carrier_eV": {"HSE06": 2.11, "DD-r²SCAN": 2.54, "HISS": 2.66, "r²SCAN": 1.63}, "doubts_on_the_cross_section": "The coupling along the line is very weak, as it is where symmetry forbids it, so other vibrations, or a band just past the edge, may carry the capture. An attractive centre often captures much faster through its hydrogen-like states.", "direct_multiphonon_cross_section_at_300_K_cm²": {"HSE06": 7.2e-16, "DD-r²SCAN": 4.5e-16, "HISS": 6.4e-16, "r²SCAN": 5.9e-16}, "its_range_among_the_hybrids_in_decades": 0.2, "in_HSE06": {"coupling_eV_per_u½Å": 0.0034, "coupling_taken_at": "N_O–Zr_In(0)", "Sommerfeld_factor_at_300_K": 7.3, "coefficient_at_300_K_cm³_per_s": 1.8e-08, "cross_section_cm²": {"150 K": 1.6e-15, "450 K": 4.2e-16}, "its_activation_energy_near_300_K_eV": -0.03}}, "hole_capture": {"reaction": "N_O–Zr_In(0) + h⁺ → N_O–Zr_In(+1)", "centre": "neutral", "energy_released_eV": {"HSE06": 1.43, "DD-r²SCAN": 2.02, "HISS": 2.03, "r²SCAN": 0.78}, "barrier_rests_on_an_extended_curve_in": "DD-r²SCAN and r²SCAN", "barrier_on_the_curves_eV": {"r²SCAN": 0.0}, "Marcus's_barrier_eV": {"HSE06": 0.04, "DD-r²SCAN": 0.18, "HISS": 0.13, "r²SCAN": 0.0}, "emitted_light_eV": {"HSE06": 0.49, "DD-r²SCAN": 0.98, "HISS": 0.88}, "its_width_at_0_K_eV": {"DD-r²SCAN": 0.46, "HISS": 0.48}, "absorbed_light_that_frees_the_carrier_eV": {"HSE06": 2.53, "DD-r²SCAN": 3.2, "HISS": 3.32}, "direct_multiphonon_cross_section_at_300_K_cm²": {"HSE06": 2.6e-16, "DD-r²SCAN": 1.1e-18, "HISS": 8e-18, "r²SCAN": 2.3e-15}, "its_range_among_the_hybrids_in_decades": 2.4, "in_HSE06": {"coupling_eV_per_u½Å": 0.0072, "coupling_taken_at": "N_O–Zr_In(+1)", "Sommerfeld_factor_at_300_K": 1.0, "coefficient_at_300_K_cm³_per_s": 1.4e-09, "cross_section_cm²": {"150 K": 2.3e-16, "450 K": 3.3e-16}, "its_activation_energy_near_300_K_eV": 0.01}}, "agreement_between_methods": {"the_level_lies": {"in the gap's upper half": "HSE06, DD-r²SCAN and HISS", "in the gap's lower half": "r²SCAN"}, "the_lower_barrier_on_the_curves_is": {"the electron's": "HSE06, DD-r²SCAN and HISS", "neither, within 0.05 eV or both too high": "r²SCAN"}, "the_electron's_capture_is": {"inverted": "HSE06, DD-r²SCAN and HISS", "not inverted": "r²SCAN"}, "the_hole's_capture_is": {"inverted": "HSE06, DD-r²SCAN, HISS and r²SCAN"}, "range_of_λ_among_the_hybrids_as_percent_of_its_mean": 18}, "atoms_in_HSE06": {"orbital_that_takes_the_carrier": "By Löwdin's projections at x = 0.5 and one k-point, which can make like atoms differ, it has 60% on N1 (mostly p) and 8% on O4 (mostly p), and 1% on the half of the atoms that is furthest from the defect.", "bonds_and_near_distances_that_change_most_Å_from_+1_to_0": ["In3–N1 2.490 → 2.200", "In4–O4 2.264 → 2.165", "N1–Zr1 2.168 → 2.071", "O4–In5 2.270 → 2.178", "O3–Zr1 2.091 → 2.165", "In3–O6 2.165 → 2.233"], "columns": "atom | place at x = 0, in Å from the defect's middle | move to x = 1, in Å | moments at x = 0 and 1, in μB | Bader charges likewise", "nearest_atoms": ["N1 | -0.81 0.33 -0.64 | 0.09 0.12 -0.08 | 0.71 0.00 | -1.24 -1.63", "Zr1 | 0.81 -0.33 0.64 | -0.07 0.05 -0.09 | 0.02 0.00 | 2.67 2.65", "O1 | -0.30 -1.82 1.51 | -0.01 0.00 0.00 | 0.01 0.00 | -1.34 -1.35", "O2 | 1.88 -1.80 -0.33 | -0.03 0.00 -0.02 | 0.00 0.00 | -1.35 -1.35", "O3 | 2.31 0.45 1.88 | -0.02 0.01 0.00 | 0.00 0.00 | -1.34 -1.35", "In1 | -1.77 -0.64 -2.32 | 0.03 0.03 0.06 | 0.01 0.00 | 1.93 1.91", "O4 | 1.86 0.90 -0.82 | 0.16 0.01 0.00 | 0.07 0.00 | -1.32 -1.35", "O5 | -0.38 0.88 2.05 | -0.01 0.01 0.01 | 0.01 0.00 | -1.35 -1.35", "In2 | -1.78 1.91 0.58 | 0.00 -0.04 -0.05 | 0.02 0.00 | 1.94 1.92", "In3 | 0.46 1.98 -2.02 | -0.05 -0.09 0.06 | 0.04 0.00 | 1.95 1.92", "O6 | -0.33 0.60 -3.49 | -0.03 -0.03 -0.10 | 0.03 0.00 | -1.30 -1.32", "In4 | 3.31 1.94 0.57 | 0.02 -0.02 0.00 | 0.00 0.00 | 1.98 1.98", "In5 | 3.33 -0.64 -1.63 | 0.01 0.01 0.01 | 0.00 0.00 | 1.97 1.97"]}, "curves_in_HSE06": {"columns": "x | Q in u½Å | the cell's energy in eV above its own minimum, of N_O–Zr_In(+1) | of N_O–Zr_In(0). Brackets mark a point that the curve leaves out, as one charge's electrons are changing their state there or before it, and a dash one that wasn't obtained.", "points": ["-1.95 | -5.06 | 2.594 | –", "-1.42 | -3.69 | 1.396 | (3.787)", "-0.92 | -2.40 | 0.596 | (2.704)", "-0.44 | -1.15 | 0.138 | 1.690", "0.00 | 0.00 | 0.000 | 0.875", "0.25 | 0.65 | 0.045 | 0.512", "0.50 | 1.30 | 0.179 | 0.236", "0.75 | 1.95 | 0.403 | 0.062", "1.00 | 2.60 | 0.715 | 0.000", "1.38 | 3.58 | 1.354 | 0.160", "1.73 | 4.49 | (2.088) | 0.627", "2.06 | 5.35 | – | 1.433", "2.38 | 6.18 | – | 2.643"]}, "host_crystal": {"primitive_cell_Å": ["5.0785 5.0785 5.0785", "5.0785 -5.0785 -5.0785", "-5.0785 5.0785 -5.0785"], "supercell_matrix": [[-1, 1, 0], [-1, -1, -2], [-1, -2, -1]], "nearest_image_Å": 14.4, "means_over_directions_in_r²SCAN": {"optical_permittivity": 4.31, "static_permittivity": 10.5, "mean_longitudinal_optical_phonon_meV": 70}, "masses_of_one_band_and_valley_in_HSE06": {"electron": {"density_of_states": 0.22, "harmonic_mean": 0.22}, "hole": {"density_of_states": 5.0, "harmonic_mean": 4.4}}}, "notes_on_the_results": {"notes_with_values_in_HSE06_unless_they_name_another_method": ["N_O–Zr_In(+1) is never the lowest charge (a negative U), by at least 0.03 eV: +2 and 0 are equal at 1.46 eV from the valence band's edge.", "In the search for starts this pair at +1 lay above its separated parts at every Fermi level, so there it isn't bound, and would last only while they can't move."]}, "run_times": ["HSE06 relaxation and search for lower electronic states in our DFT code, 3 runs (160 atoms): 22 to 33 s each on one H100.", "HSE06 in our DFT code: both charges' relaxations, the points of both curves, and the searches for lower electronic states (160 atoms): 223 s on one H100.", "HSE06 relaxation of the perfect supercell, and band edges in the primitive cell, in our DFT code (160 atoms): 18 s on one H200.", "HSE06 electron–phonon couplings with the band edges in our DFT code (160 atoms): 244 s on one H100.", "DD-r²SCAN in our DFT code: both charges' relaxations, the points of both curves, and the searches for lower electronic states (160 atoms): 309 s on one H100.", "DD-r²SCAN relaxation of the perfect supercell, and band edges in the primitive cell, in our DFT code (160 atoms): 17 s on one H100.", "HISS in our DFT code: both charges' relaxations, the points of both curves, and the searches for lower electronic states (160 atoms): 317 s on one H100.", "HISS relaxation of the perfect supercell, and band edges in the primitive cell, in our DFT code (160 atoms): 38 s on one H200.", "r²SCAN in our DFT code: both charges' relaxations, the points of both curves, and the searches for lower electronic states (160 atoms): 953 s on 32 vCPUs (AMD EPYC 9755).", "r²SCAN relaxation of the perfect supercell, and band edges in the primitive cell, in our DFT code (160 atoms): 28 s on 32 vCPUs (AMD EPYC)."]}